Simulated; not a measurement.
{"formula": "TiRh2Cu", "space_group": "P4/mmm", "property": "electric field gradients and quadrupole couplings", "method": {"name": "r²SCAN", "program": "dft", "known_error": "In our tests on 74 crystals, 83 quadrupole couplings of various elements lay typically 10% from the measured ones, and within 25% four times in five, though small ones can be far off."}, "notes": ["The gradients are for atoms at rest. Vzz is the tensor's principal value of largest size. A coupling is the size of eQVzz/h, for the isotope's tabulated quadrupole moment Q (Stone, IAEA, INDC(NDS)-0833, 2021)."], "caution": "Some of these results are doubtful; see the notes after them.", "structure": {"cell": {"a": 3.922, "c": 3.492}, "sites": [["Ti", "1a", 0, 0, 0], ["Rh", "2e", 0, 0.5, 0.5], ["Cu", "1c", 0.5, 0.5, 0]], "relaxed_in": "r²SCAN", "starting_structure": "a calculated one from the Alexandria database"}, "values": {"sites": {"Ti": {"Vzz_1e21_V_per_m2": -0.95, "asymmetry": 0.0, "isotope": "49Ti", "quadrupole_coupling_size_MHz": 5.65, "highest_NQR_line_MHz": 1.21}, "Rh": {"Vzz_1e21_V_per_m2": -7.05, "asymmetry": 0.0}, "Cu": {"Vzz_1e21_V_per_m2": -2.26, "asymmetry": 0.0, "Vzz_axis": "along c", "isotope": "63Cu", "quadrupole_coupling_size_MHz": 12.0, "highest_NQR_line_MHz": 6.02}}}, "ground_state": {"method": "r²SCAN", "program": "dft", "energy_above_hull_meV_per_atom": 10, "magnetic_order": "none"}, "notes_on_the_results": {"notes": ["By Löwdin's projections, Cu's d orbitals hold 9.66 electrons, and dxy + dx²−y² − (dxz + dyz)/2 − dz² is −0.02, with z along the axis of Vzz. These counts move charge from anions to cations, so they compare only between sites with like neighbours, and to about 0.03 electron. A positive imbalance makes Vzz more positive, but uneven p orbitals, which aren't counted, often outweigh it.", "At Ti and Rh, a coarser mesh of k-points may change the gradient by up to a quarter, or by 0.04 × 10²¹ V/m² where it is small."]}, "run_times": {"this_property": ["r²SCAN single point with electric field gradients (4 atoms, 18,400 k-points): 16 s on 16 vCPUs (AMD EPYC).", "r²SCAN single point with electric field gradients (4 atoms, 7,200 k-points): 26 s on 4 vCPUs (AMD EPYC).", "r²SCAN single point (4 atoms, 3,744 k-points): 22 s on 4 vCPUs (AMD EPYC).", "Together these used 7.5 vCPU-minutes."]}}